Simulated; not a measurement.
{"formula": "Hf3Ni4Sb4", "space_group": "I-42m", "property": "Bader charges", "method": {"name": "r²SCAN, with Bader's analysis of the density", "program": "our DFT code", "known_error": "In our tests on over 100 crystals, our DFT code's and VASP's mean charges of an element differed by 0.01 e in the median, and by about 0.3 e at most, in perchlorates, where our DFT code's match a calculation with all the electrons."}, "notes": ["Sites are numbered by element in the order of the structure's list, and are given only where an element's atoms differ by 0.05 e or more.", "A Bader charge is not an oxidation state: in a salt it's usually smaller, and in an alloy it also counts how the atoms share the space.", "Our own script averages the atoms' charges, and gives any maximum of the density on a bond between two like atoms of a non-metal or metalloid to those atoms.", "The values leave out spin–orbit coupling."], "caution": "The crystal's structure or ground state is in some doubt; see the notes after the results.", "structure": {"cell": {"a": 6.04, "c": 11.932}, "sites": [["Hf", "2a", 0, 0, 0], ["Hf", "4d", 0, 0.5, 0.25], ["Ni", "8i", 0.2393, 0.2393, 0.1292], ["Sb", "4c", 0, 0.5, 0], ["Sb", "4e", 0, 0, 0.2627]], "relaxed_in": "r²SCAN", "starting_structure": "a calculated one from the Open Quantum Materials Database"}, "values": {"mean_charges_e": {"Hf": 1.61, "Ni": -0.76, "Sb": -0.45}, "charges_of_unlike_sites_e": {"Sb1": -0.49, "Sb2": -0.4}, "mean_basin_volumes_Å3": {"Hf": 14.4, "Ni": 16.2, "Sb": 27.4}}, "ground_state": {"method": "r²SCAN", "program": "our DFT code", "energy_above_hull_meV_per_atom": 0, "magnetic_order": "none"}, "notes_on_the_results": {"notes": ["The remaining notes are on the crystal's structure and ground state.", "Without spin–orbit coupling, a narrow gap in r²SCAN of a compound of Sb, Te, Hg or Tl can be too wide as well as too narrow."]}, "run_times": {"this_property": ["Our DFT code, r²SCAN single point with Bader charges (11 atoms, 200 k-points): 44 s on 4 vCPUs (AMD EPYC)."]}}